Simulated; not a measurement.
{"series": "Binding of H₂P₂O₇²⁻, to give M(II) with 1 × pyrophosphate, at a net charge of 0", "what_changes": "the element M", "about": "These values are gathered from the members' own records, and the series may have further members that aren't given here. A pair of members is compared in the methods that have both. The methods disagree on it if two put it in opposite orders, each by more than any stated margin, and it's otherwise too close to tell if one is within that margin. Signs are counted likewise. A percentage is null where the mean size is within the margin. Agreement between methods doesn't show that they're right.", "quantities": [{"quantity": "log₁₀ K of binding, with 12 outer waters", "methods_and_checks": ["Single points in def2-TZVPD and SMD water, with any CCSD(T) in a local approximation (DLPNO) and near its basis limit, on B3LYP-D4's structures and vibrations of the lowest forms that a learned potential proposed, at 25 °C. Any CCSD(T) has ωB97M-V's outer waters. All methods share their arrangements, which scatter by about 6 kJ/mol a solute, so small differences between members may be chance. Against 553 binding constants that were measured, or follow from measured constants, ωB97M-V's values with 12 outer waters were 2.5 powers of ten off on average (50% of their mean size), with a mean error of +1.8. The other methods' average misses were: PBE0-D3(BJ) 3.3, r²SCAN-D4 2.9, CCSD(T) 2.5 (on 131). Between like-charged cases that differ only in the ion or the ligand, the 2741 changes were off by 67% of their measured mean size, and 92% of the 1754 of a power of ten or more had the right sign. Within one oxidation state, the 2708 changes were off by 67% of their measured mean size, and 92% of the 1736 of a power of ten or more had the right sign. The check of ωB97M-V, whose marks were 2 powers of ten, 50% and 85%, was missed."], "members": [{"member": "Co", "note": "[Co(H₂O)₆]²⁺ + H₂P₂O₇²⁻ ⇌ [Co(H₂P₂O₇)(H₂O)₄] + 2 H₂O.", "ωB97M-V": 2.8, "PBE0-D3(BJ)": 3.3, "r²SCAN-D4": 2.4}, {"member": "Ni", "note": "[Ni(H₂O)₆]²⁺ + H₂P₂O₇²⁻ ⇌ [Ni(H₂P₂O₇)(H₂O)₅] + H₂O.", "ωB97M-V": 5.3, "PBE0-D3(BJ)": 6.5, "r²SCAN-D4": 6.0}, {"member": "Cu", "note": "[Cu(H₂O)₆]²⁺ + H₂P₂O₇²⁻ ⇌ [Cu(H₂P₂O₇)(H₂O)₅] + H₂O.", "ωB97M-V": 4.0, "PBE0-D3(BJ)": 4.2, "r²SCAN-D4": 3.9}, {"member": "Zn", "note": "[Zn(H₂O)₆]²⁺ + H₂P₂O₇²⁻ ⇌ [Zn(H₂P₂O₇)(H₂O)₄] + 2 H₂O.", "ωB97M-V": 5.2, "PBE0-D3(BJ)": 6.0, "r²SCAN-D4": 5.5}], "agreement": {"margin": 0.5, "all methods": {"on_each_member's_sign": {"agree": 4, "disagree": 0}, "on_each_pair's_order": {"agree": 5, "disagree": 0, "too_close_to_tell": 1}}, "PBE0-D3(BJ) against ωB97M-V": {"on_each_member's_sign": {"agree": 4, "disagree": 0}, "on_each_pair's_order": {"agree": 5, "disagree": 0, "too_close_to_tell": 1}, "mean_difference": 0.675, "mean_absolute_difference_as_percent_of_the_mean_size": 15.6, "mean_absolute_difference_in_changes_between_members_as_percent_of_their_mean_size": 37.9}, "r²SCAN-D4 against ωB97M-V": {"on_each_member's_sign": {"agree": 4, "disagree": 0}, "on_each_pair's_order": {"agree": 5, "disagree": 0, "too_close_to_tell": 1}, "mean_difference": 0.125, "mean_absolute_difference_as_percent_of_the_mean_size": 8.7, "mean_absolute_difference_in_changes_between_members_as_percent_of_their_mean_size": 42.5}}}, {"quantity": "log₁₀ K of binding, with no outer waters", "methods_and_checks": ["Single points in def2-TZVPD and SMD water, with any CCSD(T) in a local approximation (DLPNO) and near its basis limit, on B3LYP-D4's structures and vibrations of the lowest forms that a learned potential proposed, at 25 °C. Each species' form was chosen by ωB97M-V, allowing for outer waters, and so needn't be its lowest without them, or in another method. Against 553 binding constants that were measured, or follow from measured constants, ωB97M-V's values with no outer waters were 9.3 powers of ten off on average (185% of their mean size), with a mean error of +9.3. The other methods' average misses were: PBE0-D3(BJ) 10.0, r²SCAN-D4 10.1, LC-ωPBE-D3(BJ) 10.4, CCSD(T) 9.1 (on 188). Between like-charged cases that differ only in the ion or the ligand, the 2741 changes were off by 121% of their measured mean size, and 93% of the 1754 of a power of ten or more had the right sign. Within one oxidation state, the 2708 changes were off by 120% of their measured mean size, and 93% of the 1736 of a power of ten or more had the right sign. The check of ωB97M-V, whose marks were 2 powers of ten, 50% and 85%, was missed."], "members": [{"member": "Co", "note": "[Co(H₂O)₆]²⁺ + H₂P₂O₇²⁻ ⇌ [Co(H₂P₂O₇)(H₂O)₄] + 2 H₂O.", "ωB97M-V": 12.8, "PBE0-D3(BJ)": 13.1, "r²SCAN-D4": 13.0, "LC-ωPBE-D3(BJ)": 13.3}, {"member": "Ni", "note": "[Ni(H₂O)₆]²⁺ + H₂P₂O₇²⁻ ⇌ [Ni(H₂P₂O₇)(H₂O)₅] + H₂O.", "ωB97M-V": 11.4, "PBE0-D3(BJ)": 12.3, "r²SCAN-D4": 12.7, "LC-ωPBE-D3(BJ)": 11.9}, {"member": "Cu", "note": "[Cu(H₂O)₆]²⁺ + H₂P₂O₇²⁻ ⇌ [Cu(H₂P₂O₇)(H₂O)₅] + H₂O.", "ωB97M-V": 12.1, "PBE0-D3(BJ)": 13.4, "r²SCAN-D4": 13.9, "LC-ωPBE-D3(BJ)": 12.9}, {"member": "Zn", "note": "[Zn(H₂O)₆]²⁺ + H₂P₂O₇²⁻ ⇌ [Zn(H₂P₂O₇)(H₂O)₄] + 2 H₂O.", "ωB97M-V": 12.1, "PBE0-D3(BJ)": 12.4, "r²SCAN-D4": 12.2, "LC-ωPBE-D3(BJ)": 12.7}], "agreement": {"margin": 0.5, "all methods": {"on_each_member's_sign": {"agree": 4, "disagree": 0}, "on_each_pair's_order": {"agree": 2, "disagree": 1, "too_close_to_tell": 3}}, "PBE0-D3(BJ) against ωB97M-V": {"on_each_member's_sign": {"agree": 4, "disagree": 0}, "on_each_pair's_order": {"agree": 3, "disagree": 0, "too_close_to_tell": 3}, "mean_difference": 0.7, "mean_absolute_difference_as_percent_of_the_mean_size": 5.8, "mean_absolute_difference_in_changes_between_members_as_percent_of_their_mean_size": 85.7}, "r²SCAN-D4 against ωB97M-V": {"on_each_member's_sign": {"agree": 4, "disagree": 0}, "on_each_pair's_order": {"agree": 2, "disagree": 1, "too_close_to_tell": 3}, "mean_difference": 0.85, "mean_absolute_difference_as_percent_of_the_mean_size": 7.0, "mean_absolute_difference_in_changes_between_members_as_percent_of_their_mean_size": 147.6}, "LC-ωPBE-D3(BJ) against ωB97M-V": {"on_each_member's_sign": {"agree": 4, "disagree": 0}, "on_each_pair's_order": {"agree": 4, "disagree": 0, "too_close_to_tell": 2}, "mean_difference": 0.6, "mean_absolute_difference_as_percent_of_the_mean_size": 5.0, "mean_absolute_difference_in_changes_between_members_as_percent_of_their_mean_size": 23.8}}}, {"quantity": "the product's shortest bond from the centre to that ligand, in Å", "methods_and_checks": ["B3LYP-D4 in C-PCM water, with no outer waters. Each species' form was chosen by ωB97M-V, allowing for outer waters, and so needn't be its lowest without them, or in another method."], "members": [{"member": "Co", "note": "In [Co(H₂P₂O₇)(H₂O)₄].", "B3LYP-D4": 2.091}, {"member": "Ni", "note": "In [Ni(H₂P₂O₇)(H₂O)₅].", "B3LYP-D4": 2.057}, {"member": "Cu", "note": "In [Cu(H₂P₂O₇)(H₂O)₅].", "B3LYP-D4": 1.972}, {"member": "Zn", "note": "In [Zn(H₂P₂O₇)(H₂O)₄].", "B3LYP-D4": 2.063}]}]}